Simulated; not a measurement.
{"formula": "Sc4Ir2In5", "space_group": "P2/m", "property": "optical response and colour of a metal", "method": {"name": "r²SCAN", "program": "dft", "known_error": "In our tests on 21 metals, its reflectance near 633 nm missed the measured one by 4 percentage points in the median, but by 19 to 28 in copper, TiN and AuAl₂, and in an earlier test by 38 in VN."}, "notes": ["The spectrum is that of independent particles, without local fields or spin–orbit coupling. The free electrons' damping isn't calculated, but taken as 0.1 eV. The transitions between bands are smeared by 0.1 eV, and their lifetimes, which would smooth peaks and dips, are left out.", "A reflectance is a flat surface's at normal incidence, and the colour is that of its mirror reflection in daylight. They and ε are means over polarisations. The film is free-standing and has that mean ε, and the sunlight is AM1.5G. The sphere is far smaller than the wavelength, and a value for a range is a mean over photon energy.", "The lowest plasmon is taken as the first energy at which ε₁ rises through zero with an ε₂ under 2, or under 5 if that zero is sharp. The strongest peak of energy loss can lie far higher. Over 8 eV ε₁ often grazes zero, so the plasmon can be many eV wide, and another zero could have counted. Its energy hasn't been tested against measurement."], "values": {"unscreened_plasma_energy_of_free_electrons_eV": 3.97, "least_unscreened_plasma_energy_over_polarisations_eV": 2.83, "polarisation_of_plasmon_and_onset": "in the direction in which the crystal conducts best", "lowest_plasmon_eV": 12.55, "interband_onset_eV": null, "reflectance_percent": {"450 nm": 48, "550 nm": 54, "633 nm": 57, "650 nm": 58}, "permittivity_at_633_nm": {"ε1": -3.8, "ε2": 17}, "interband_ε2": {"0.5 eV": 105, "0.75 eV": 54, "1 eV": 34, "1.25 eV": 25, "1.5 eV": 23, "2 eV": 16, "3 eV": 13, "5 eV": 8.5}, "plasmonic_quality_−ε1/ε2_at_633_nm": 0.23, "colour_CIELAB": {"L*": 79, "a*": 0, "b*": 6, "C*": 6}, "sunlight_absorbed_by_an_opaque_piece_percent": 38, "daylight_through_a_10_nm_film_percent": 27, "width_of_hyperbolic_range_eV": 0.0, "absorption_of_a_small_sphere_in_water_um2_per_um3": {"400 to 700 nm": 18, "700 to 1350 nm": 4.9}, "mean_interband_ε2_from_800_to_2500_nm": 42}, "structure": {"cell": {"a": 7.604, "b": 3.246, "c": 9.456, "beta": 94.39}, "sites": [["Sc", "2m", 0.2944, 0, 0.5615], ["Sc", "2m", 0.3172, 0, 0.1463], ["Ir", "2n", 0.4184, 0.5, 0.3569], ["In", "1b", 0, 0.5, 0], ["In", "2n", 0.0407, 0.5, 0.3311], ["In", "2n", 0.3357, 0.5, 0.8549]], "relaxed_in": "r²SCAN", "starting_structure": "a calculated one from the Alexandria database"}, "ground_state": {"method": "r²SCAN", "program": "dft", "energy_above_hull_meV_per_atom": 9, "magnetic_order": "none"}, "notes_on_the_results": {"notes": ["The free electrons' plasma energy is 3.97 eV (5.2 along b, 3.5 at 31° from c and 2.8 at 27° from a). The plasmon is given for light polarised in the direction in which the crystal conducts best. With the transitions between bands, the lowest plasmon lies at 12.55 eV, where that polarisation's ε₁ rises through zero and ε₂, with the free electrons' part, is 0.59.", "For light polarised in the direction in which the crystal conducts best, the ε₂ of the transitions between bands is already over 1 at 0.3 eV, the lowest energy that is looked at, so no onset is given. A clear window, in which it stays under 1 just above the plasmon, is looked for only where the plasmon lies under 5 eV.", "At 633 nm, by axis, ε is −8.6 + 12i along b, −2.8 + 20i at 28° from a and 0.08 + 17i at 24° from c. Depending on the polarisation, the reflectance runs from 51 to 63%, a contrast of 12 points.", "The absorption of a small sphere of it in water has no strong, clear peak between 0.5 and 5 eV, but rises to 59 μm² per μm³ by 5 eV. The sphere's plasmon needs ε₁ near −3.5 and a small ε₂.", "From 2.45 eV to 4.04 eV, ε₁ is negative for one polarisation and positive for another, and that is the widest of several such stretches. But to count as hyperbolic it has to be larger in size than ε₂ in both, and no such range is 0.05 eV wide. Within that stretch it comes nearest at 3.24 eV, where ε is −1.6 + 13i at 21° from c and 2.2 + 14i at 17° from a."]}, "run_times": {"this_property": ["r²SCAN single point with independent-particle optics (11 atoms, 264 k-points, 132-point k-mesh for the optics, 171 bands, k·p interpolation between the k-points): 31 s on 16 vCPUs (AMD EPYC)."]}}